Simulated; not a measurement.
{"formula": "Ag2Au8Bi", "space_group": "C2/m", "property": "relaxed structure and formation energy", "method": {"name": "r²SCAN", "program": "our DFT code", "known_error": "On alloys and other crystals with few anions or none in our tests, it missed measured formation enthalpies by 0.05 eV per atom and volumes by 1.5% on average. Its competing phases and elements may have used any of our builds. Put on one zero, their energies agreed within 0.13 meV per atom in nine of ten, but about one magnetic run in fifty ended in another state."}, "notes": ["A learned potential took the relaxation's first steps, and DFT finished it. No distortion of lower symmetry was looked for, except any that an order of spins or orbitals brings, so the crystal may be unstable against one.", "The values with spin–orbit coupling rest on a further run, with no atom moved. All the others leave it out. In our tests on six compounds, our DFT code and VASP differed by 0.01 eV per atom on average in the coupling's effect on the formation energy.", "The hull is built from a list of measured and predicted phases of these elements, in the same method. Most of those were relaxed by a learned potential and then loosely by DFT, which in a few left the potential's cell as it was.", "In our tests the cohesive energies of 22 transition metals missed by 0.4 eV per atom on average, and a compound carries its elements' errors in proportion.", "Without spin–orbit coupling, which lowers free atoms of Tl, Pb, Bi and Po, the cohesive energy is too high.", "The states at the Fermi level are averaged over about 0.1 eV.", "A label such as Au1 counts that element's sites, in the structure's order.", "The formation energy is relative to fcc Ag, fcc Au and rhombohedral Bi.", "Our list of phases has no other structure of this formula, so none was compared."], "values": {"formation_energy_eV_per_atom": 0.028, "energy_above_hull_meV_per_atom": 73, "cohesive_energy_eV_per_atom": 3.19, "band_gap_eV": 0.0, "states_at_fermi_level_per_eV_per_atom": 0.26, "unenhanced_sommerfeld_coefficient_mJ_per_K2_per_mol_of_atoms": 0.62, "density_g_per_cm3": 15.58, "volume_Å3_per_atom": 19.39, "magnetic_order": "none", "formation_energy_with_spin_orbit_eV_per_atom": 0.046, "band_gap_with_spin_orbit_eV": 0.0, "states_at_fermi_level_with_spin_orbit_per_eV_per_atom": 0.25, "dimensions_of_bonding": 3, "is_polar": false, "nearest_neighbours_Å": {"Au–Au": 2.76, "Ag–Au": 2.87, "Au–Bi": 2.96}, "neighbours": {"Ag": "11 Au at 2.87 to 3.14 Å", "Au1": "6 Au at 2.76 to 3.02 Å, 2 Ag at 2.87 Å and 2 Bi at 3.04 Å", "Au2": "8 Au at 2.85 to 3.20 Å, 3 Ag (2 at 2.88 and 1 at 2.94 Å) and 1 Bi at 2.96 Å [cuboctahedron]", "Au3": "7 Au at 2.79 to 3.20 Å, 3 Ag (1 at 2.90, 1 at 3.01 and 1 at 3.14 Å) and 1 Bi at 3.04 Å", "Bi": "10 Au (2 at 2.96 and 8 at 3.04 Å)"}, "shortest_distances_of_other_pairs_Å": {"Ag–Bi": 3.8}, "lowest_mixture_of_other_formulas": [{"formula": "AgAu3", "space_group": "Pm-3m", "share_of_atoms": 0.654, "formation_energy_eV_per_atom": -0.06, "structure_is_from": "the Materials Project"}, {"formula": "AuBi", "space_group": "P6_3/mmc", "share_of_atoms": 0.182, "formation_energy_eV_per_atom": -0.012, "structure_is_from": "Alexandria"}, {"formula": "AgAu8", "space_group": "I4/mmm", "share_of_atoms": 0.164, "formation_energy_eV_per_atom": -0.028, "structure_is_from": "Alexandria"}], "energy_above_that_mixture_meV_per_atom": 73}, "structure": {"cell": {"a": 14.136, "b": 5.69, "c": 5.329, "beta": 95.71}, "sites": [["Ag", "4i", 0.3485, 0, 0.2094], ["Au", "4g", 0, 0.2575, 0], ["Au", "4i", 0.1742, 0, 0.8587], ["Au", "8j", 0.1705, 0.2546, 0.3213], ["Bi", "2c", 0, 0, 0.5]], "relaxed_in": "r²SCAN", "before_relaxation": {"source": "a calculated one from the Alexandria database", "space_group": "C2/m", "cell": {"a": 14.423, "b": 5.734, "c": 5.33, "beta": 95.16}, "sites": [["Ag", "4i", 0.3465, 0, 0.2013], ["Au", "4g", 0, 0.2569, 0], ["Au", "4i", 0.1735, 0, 0.8531], ["Au", "8j", 0.1698, 0.254, 0.323], ["Bi", "2c", 0, 0, 0.5]]}}, "notes_on_the_results": {"notes": ["No lower state came from starting with parallel spins."]}, "run_times": {"relaxation_and_ground_state": ["The learned potential PET-MAD, first guess at the structure, which DFT may not use (11 atoms): 12 s on 4 vCPUs (AMD EPYC).", "Our DFT code, r²SCAN single point, 2 runs (11 atoms): 15 s (160 k-points, light settings) and 26 s (48 k-points, spin-polarised) on 4 vCPUs (Intel Xeon).", "Our DFT code, r²SCAN single point, 3 runs (11 atoms): from 7 s to 9 s (both of those: 160 k-points, spin-polarised, light settings) on 16 vCPUs, summing to 24 s.", "Our DFT code, r²SCAN relaxation, 2 runs (11 atoms): 21 s (448 k-points, 4 steps) and 25 s (192 k-points, 7 steps) on 16 vCPUs.", "Our DFT code, r²SCAN single point with band energies (11 atoms, 216 k-points, bands at 316 k-points): 22 s on 16 vCPUs (Intel Xeon).", "Our DFT code, r²SCAN single point with density of states (11 atoms, 90 k-points, 720-point k-mesh for the density of states): 16 s on 16 vCPUs (Intel Xeon).", "Our DFT code, r²SCAN+SOC single point with density of states (11 atoms, 90 k-points, 720-point k-mesh for the density of states): 65 s on 16 vCPUs (Intel Xeon).", "Together these used 50 vCPU-minutes."]}}